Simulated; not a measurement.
{"material": "amorphous Al₂Hf₂O₇ on monolayer MoS₂", "family": "amorphous insulators on monolayer channels", "design": {"channel": "MoS2", "host": "Hf", "guest": "Al", "share": 0.5, "nitrogen": 0}, "what": "band alignment of amorphous Al₂Hf₂O₇ and monolayer MoS₂, as the mean of 16 stacks", "method": "A stack is periodic, with one perfect trigonal prismatic sheet of 12 formula units between the two faces of a film of the insulator. The film was melted and quenched alone by the learned potential PET-MAD, with every mass set to 25 u, and four hydrogens on each face, which extra anions balance (two H₂O in an oxide). Restraints kept it within 21 Å, the anions apart, and each hydrogen on an anion near its face. That potential, with D3's dispersion, laid the sheet on the film and set the stack's height. Then r²SCAN+rVV10 relaxed its atoms for up to about eight steps at Γ, and r²SCAN at one other k-point lined up the sheet and the film's middle by the potentials at their atoms. The insulator's edges are medians over 6 cells of the glass alone, which PET-MAD quenched and r²SCAN relaxed. They are from PBE0 with 1/ε∞ of exact exchange, in one snapshot of PET-MAD's zero-point and 300 K vibrations. The sheet is cut from the 2H crystal, as r²SCAN+rVV10 relaxes that. Its edges are the free sheet's in HSE06, each moved as spin–orbit coupling moves r²SCAN's. The code is our DFT code, but for the crystal, the spin–orbit shifts and the glass's ε∞, which are VASP's. The optical permittivity is from r²SCAN in VASP.", "check_against_measurements": {"summary": "This method failed its check, against 20 barriers for holes by photoemission on MoS₂ and WS₂ of one or more layers. A change of insulator was 1.31 eV off (root mean square), where 0.5 was allowed and predicting no change gives 1.28. The values were 1.0 eV off, and the worst, one each of TiO₂ and ZnO, 2.5 eV. Three changes of channel on silica were 0.95 eV off, against 0.57. Six conduction edges by internal photoemission were from 0.4 eV too low to 1.4 eV too high. These figures are from before hydrogen was tethered to the anions in the melt. The channel's gap, which the barrier for electrons subtracts, is unchecked, as are the density, the permittivity and the bonds.", "properties": {}}, "caveats": ["The barriers rest on the dipoles of the film's faces, which the potential and the assumed amount of hydrogen set, and the standard errors leave that out. The potential feels no long-range field, and nothing keeps a film unpolarised. So a stack's barriers are for the film's middle, between faces whose own can differ by 2 eV. An insulator that is grown on a sheet may meet it quite differently, and its screening of the sheet's gap isn't included.", "A stack has a gap if r²SCAN gives it over 0.3 eV at its one k-point. The others are averaged in, and the mean is unsound if they are the majority.", "By our own rule, a cell is partly crystallised if its cations' strongest Bragg peak is over half a perfect crystal's. Glassy ones have 0.15 to 0.4 of it, and some lie between.", "The hybrid's gaps of these glasses can miss those of real films by about 2 eV either way. Silica's is 9.9 eV against a measured 8.9 (Afanas'ev and Stesmans, 2000).", "The quick quench leaves defects in some films, such as molecules of water, or silicon with under four anions."], "against_photoemission": "This very pair wasn't compared. In the check's Al₀.₅₇Hf₀.₄₃O₁.₇₂ on multilayer MoS₂, the barrier for holes is 0.18 eV below one group's measured value. This design may miss by another amount.", "percent_of_stacks_with_a_gap": 100.0, "channel_gap_ev": 2.088, "values": {"electron_barrier_ev": 2.344, "hole_barrier_ev": 2.21, "insulator_gap_ev": 6.642, "density_g_cm3": 6.537, "optical_permittivity": 3.517}, "standard_errors_of_sampling": {"electron_barrier_ev": 0.103, "hole_barrier_ev": 0.108, "insulator_gap_ev": 0.091, "density_g_cm3": 0.043, "optical_permittivity": 0.029}, "standard_deviation_between_stacks_ev": 0.377, "with_the_glass_edges_from": {"r2scan": {"electron_barrier_ev": 1.691, "hole_barrier_ev": 0.962}, "hse06": {"electron_barrier_ev": 1.999, "hole_barrier_ev": 1.728}, "dielectric_dependent_pbe0_at_rest": {"electron_barrier_ev": 2.449, "hole_barrier_ev": 2.34}}, "partly_crystallised_but_counted_with_the_rest": {"stacks": "0 of 16", "cells_of_the_glass": "0 of 6"}, "estimate_for_four_sheets": {"how": "No such stack was calculated. Four free sheets' edges are placed by the potentials at their outermost sheet's atoms, in the monolayer's line-up. They are from a 6×6 k-mesh, which can widen the gap by about 0.1 eV.", "electron_barrier_ev": 2.352, "hole_barrier_ev": 2.75, "channel_gap_ev": 1.541}, "definitions": "The barrier for holes is the channel's valence edge less the insulator's, and that for electrons is the insulator's conduction edge less the channel's. By our own rule, the glass's valence edge passes over one filled level for every 20 anions, which in oxides usually puts it 0.2 to 0.7 eV under the highest, and with nitrogen can put it further. Its conduction edge passes over up to as many empty levels that are spread over fewer than ten atoms.", "run_times": ["r²SCAN and HSE06 on the channel in our DFT code, 2 runs (3 to 12 atoms): 8 to 30 s each on 16 vCPUs (AMD EPYC, Intel Xeon).", "melt, quench and vibrations of the glass with PET-MAD, 6 runs (110 atoms): 1,183 to 3,055 s each on 4 vCPUs (AMD EPYC, Intel Xeon).", "r²SCAN relaxation of the glass in our DFT code, 6 runs (110 atoms): 103 to 421 s each on 16 vCPUs (AMD EPYC, Intel Xeon).", "levels of the glass in our DFT code, once with HSE06 and twice with dielectric-dependent PBE0, 6 runs (110 atoms): 289 to 497 s each on 16 vCPUs (AMD EPYC).", "melt and quench of the film with PET-MAD, 16 runs (133 atoms): 1,150 to 2,644 s each on 4 vCPUs (AMD EPYC, Intel Xeon).", "relaxation of the sheet on the film with PET-MAD and D3, 16 runs (169 atoms): 269 to 745 s each on 4 vCPUs (AMD EPYC, Intel Xeon).", "r²SCAN+rVV10 relaxation of the stack in our DFT code, 16 runs (169 atoms): 70 to 185 s each on 16 vCPUs (AMD EPYC, Intel Xeon)."]}